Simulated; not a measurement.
{"formula": "Cs2PuO5", "space_group": "P4/mmm", "property": "effective masses", "method": {"name": "r²SCAN+rVV10 without spin–orbit coupling or phonons, as the bare bands' conductivity masses, averaged over each edge's carriers at 300 K", "program": "The DFT code and BoltzTraP2 26.3.1"}, "notes": ["A carrier's mass is the harmonic mean over directions.", "The distance to the next band is the least at one k-point, among the states within 0.1 eV of the edge.", "A density-of-states mass gives the effective density of states at 300 K, and can lie under the conductivity mass where a band isn't parabolic.", "Values are capped at 50 mₑ. A heavier mass is only rough, and the interpolation's noise can make it far too light.", "In reality an actinide's 5f bands are much changed by spin–orbit coupling and by correlation, which are left out, so the figures for any edge that is made of them are only a rough guide.", "The remaining notes are on the crystal's structure and ground state.", "Another structure of this formula, one from Alexandria in space group P4/mmm too, with much the same sites, lies 9 meV per atom below the crystal.", "The ground state's two gaps alone don't show whether spin–orbit coupling has inverted the bands.", "Where empty 5f levels set the gap, that in r²SCAN+rVV10 can be far narrower than a hybrid functional's, and we haven't tested it against measurement.", "With spin–orbit coupling a gap in r²SCAN+rVV10 is usually too narrow, unless the bands are inverted, so it needn't be nearer the real one than the gap without."], "caution": "Some of these results are doubtful; see the notes after them.", "structure": {"cell": {"a": 6.57, "c": 4.312}, "sites": [["Cs", "2e", 0, 0.5, 0.5], ["Pu", "1a", 0, 0, 0], ["O", "1b", 0, 0, 0.5], ["O", "4j", 0.2008, 0.2008, 0]], "relaxed_in": "r²SCAN+rVV10", "starting_structure": "a calculated one from the Alexandria database"}, "values": {"electron_mass_mₑ": "over 50", "electron_masses_by_direction_mₑ": {"in the ab plane": "over 50", "along c": "over 50"}, "electron_density_of_states_mass_mₑ": 30, "effective_density_of_conduction_states_at_300_K_per_cm3": 4.1e+21, "conduction_bottom_at": "Z", "distance_to_the_next_conduction_band_eV": 0.8, "hole_mass_mₑ": 3.1, "hole_masses_by_direction_mₑ": {"in the ab plane": 3.2, "along c": 2.9}, "hole_density_of_states_mass_mₑ": 5.2, "effective_density_of_valence_states_at_300_K_per_cm3": 3e+20, "valence_top_at": "X", "distance_to_the_next_valence_band_eV": 0.0}, "ground_state": {"method": "r²SCAN+rVV10", "program": "dft", "energy_above_hull_meV_per_atom": 96, "magnetic_order": "none"}, "notes_on_the_results": {"notes": ["Electrons, whose edge lies at Z: 190 mₑ in the ab plane and 230 along c, with a harmonic mean of 200. Their density-of-states mass, with all bands and valleys, is 29.8 mₑ. At the edge's own wavevector, the next band lies 0.80 eV higher. Among the states within 0.1 eV of the edge, that vertical distance is no smaller.", "With spin–orbit coupling the valence top is at Γ, so the holes' masses may differ from these.", "The gap of these bands, 0.45 eV, is well under HSE06's with spin–orbit coupling, 1.65, so their edges may be other states than the real ones, or have other shapes."], "on_the_method": {"known_error": "We have no test on bands as narrow as its electrons' and holes', whose masses depend strongly on the functional, and whose real carriers often hop as small polarons."}}, "run_times": {"this_property": ["r²SCAN+rVV10 single point with band energies (8 atoms, 175 k-points, bands at 42 k-points): 13 s on 4 vCPUs (AMD EPYC).", "r²SCAN+rVV10 single point with band energies, 4 runs (8 atoms, 175 k-points): from 10 s (bands at 135 k-points) to 19 s (bands at 320 k-points) on 16 vCPUs (Intel Xeon), summing to 55 s.", "BoltzTraP2, band interpolation and Boltzmann transport (8 atoms, 4 bands, 268 irreducible k-points): 4 s on 4 vCPUs (Intel Xeon).", "Together these used 16 vCPU-minutes."]}}